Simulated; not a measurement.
{"formula": "Rb2NaMnBr6", "space_group": "Fm-3m", "property": "plasma frequency and Fermi velocity", "method": {"name": "r²SCAN+U+rVV10 (U = 1.7 eV on Mn)", "program": "The DFT code and BoltzTraP2 26.3.1", "known_error": "In our tests on 28 metals, its plasma frequencies missed the measured ones by 13% in the median and were mostly too high, most of all in the magnets Fe and FeSn, at 1.7 and 2.6 times the measured."}, "notes": ["BoltzTraP2 interpolated the bands from 72 irreducible k-points. The sums over the Fermi surface are at 300 K, without spin–orbit coupling. The plasma frequency is Drude's, unscreened. All electrons are taken to have one mean free path λ, which isn't calculated. Correlations that make electrons heavier are left out.", "These figures depend on the U, and this method can leave a real Mott insulator metallic.", "These are the figures of the magnetic order that is given, and can change much with that order.", "The remaining notes are on the crystal's structure and ground state.", "r²SCAN+U+rVV10 can choose the wrong magnetic order, or give one to a crystal that really has none."], "caution": "The crystal's structure or ground state is in some doubt; see the notes after the results.", "values": {"plasma_frequency_eV": 0.87, "rms_fermi_velocity_1e5_m_per_s": 1.31, "resistivity_times_mean_free_path_1e-16_ohm_m2": 109, "spin_polarisation_of_current_percent": 100}, "structure": {"cell": {"a": 10.73}, "sites": [["Rb", "8c", 0.25, 0.25, 0.25], ["Na", "4a", 0, 0, 0], ["Mn", "4b", 0.5, 0.5, 0.5], ["Br", "24e", 0.2612, 0, 0]], "relaxed_in": "r²SCAN+U+rVV10 (U = 1.7 eV on Mn)", "starting_structure": "a calculated one from the Alexandria database"}, "ground_state": {"method": "r²SCAN+U+rVV10", "program": "dft", "energy_above_hull_meV_per_atom": 49, "magnetic_order": "ferromagnetic"}, "notes_on_the_results": {"notes": ["The mean plasma frequency is 0.87 eV for the majority spin and 0.00 eV for the minority spin, which add in squares. In these sums the two spins have 0.52 and 0.00 states per eV and atom. With one relaxation time, the current's spin polarisation is 100%, in favour of the majority spin.", "The remaining notes are on the crystal's structure and ground state.", "The Mn ions lie on a symmetry axis and, by a rough count from the net moment, may have their d level partly filled. Uniform strains that split it led to no clearly lower state, but no run started from a Jahn–Teller distortion that alternates from ion to ion. So r²SCAN+U+rVV10 could have missed a gap that needs such a distortion, or an order of the orbitals or charges.", "The crystal comes out as a metal with its U, which suits insulators: a U favours moments, and an order of charges or orbitals that would open a gap can be missed."]}, "run_times": {"this_property": ["r²SCAN+U+rVV10 single point with band energies, 5 runs (10 atoms, 8×8×8 k-mesh, spin-polarised): from 6 s (bands at 16 k-points) to 18 s (bands at 320 k-points) on 16 vCPUs (AMD EPYC), summing to 56 s.", "BoltzTraP2, band interpolation and Boltzmann transport, 3 runs (10 atoms, 8 bands): from 3 s (35 irreducible k-points) to 4 s (16 irreducible k-points) on 4 vCPUs (Intel Xeon), summing to 10 s.", "Together these used 16 vCPU-minutes."]}}